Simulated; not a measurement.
{"formula": "Tl2Ag2PdO6", "space_group": "C2/m", "property": "band gap", "method": {"name": "HSE06, without phonons or spin–orbit coupling, but for the values that name the coupling", "program": "dft", "known_error": "We have no test on such crystals, and in our tests on nine compounds of Pd, Pt or Ir without moments, none an oxide, fluoride or chloride, HSE06 missed the measured gap by 0.3 eV on average, either way."}, "notes": ["HSE06's band edges were sought on its k-mesh, at points where the ground state's bands lie at or near their edges, and where its own levels pointed to a narrower gap. So a place that symmetry doesn't fix is usually taken from those bands, and is only rough.", "The change that spin–orbit coupling makes to the gap is from HSE06 made self-consistent with it.", "Coordinates of k are in the reciprocal axes of the conventional cell."], "values": {"band_gap_eV": 1.36, "gap_type": "indirect", "valence_top_at": "near k = (0.21, 0, −0.27)", "conduction_bottom_at": "Γ", "least_direct_gap_eV": 1.43, "least_direct_gap_at": "Γ", "band_gap_with_spin_orbit_eV": 1.35, "least_direct_gap_with_spin_orbit_eV": 1.42}, "structure": {"cell": {"a": 5.766, "b": 9.875, "c": 6.081, "beta": 90.12}, "sites": [["Tl", "4g", 0, 0.3372, 0], ["Ag", "4h", 0, 0.1502, 0.5], ["Pd", "2a", 0, 0, 0], ["O", "4i", 0.2959, 0, 0.1704], ["O", "8j", 0.1368, 0.1504, 0.8202]], "relaxed_in": "r²SCAN", "starting_structure": "a calculated one from the Alexandria database"}, "ground_state": {"method": "r²SCAN", "program": "dft", "energy_above_hull_meV_per_atom": 60, "band_gap_eV": 0.56, "band_gap_with_spin_orbit_eV": 0.55, "magnetic_order": "none"}, "run_times": {"this_property": ["HSE06 single point with band energies, 2 runs (11 atoms): 9 s (3×3×3 k-mesh, bands at 1 k-point) and 22 s (90 k-points, bands at 5 k-points) on 16 vCPUs (Intel Xeon).", "HSE06+SOC single point with band energies (11 atoms, 3×3×3 k-mesh, bands at 1 k-point): 26 s on 16 vCPUs (AMD EPYC).", "Together these used 15 vCPU-minutes."]}}